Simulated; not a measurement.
{"formula": "MgTi2O5", "space_group": "C2/c", "property": "electronic permittivity and Born charges", "method": {"name": "HSE06 perturbation theory, with the ions held, on the structure from r²SCAN", "program": "dft", "known_error": "In our tests of HSE06 on 19 crystals without moments, the electronic permittivity was typically 2% from the measured one, and at worst 35% too low."}, "notes": ["The indices and the reflectance, at normal incidence, hold well below the gap and above the vibrations, and the polarisability is by Clausius and Mossotti's relation. A single permittivity is a mean over directions, and the single index and the reflectance follow from the mean electronic permittivity. The principal indices are listed lowest first, and the birefringence is their spread.", "Tensors have x along a and y in the plane of a and b, and a Born tensor is that of the atom at its site's listed position, with a row for each direction of the field. An element's sites are numbered in the structure's order.", "The structure's stability wasn't tested in HSE06.", "The remaining notes are on the crystal's structure and ground state.", "In a wide-gap oxide of Ti, V, Nb, Ta, Mo or W, the gap in r²SCAN is typically 0 to 15% below the measured edge of absorption, by our tests."], "values": {"electronic_permittivity": 4.67, "refractive_index": 2.16, "principal_refractive_indices": [2.079, 2.151, 2.249], "birefringence": 0.17, "reflectance_below_the_gap": 0.135, "electronic_polarisability_Å3_per_formula_unit": 11.0, "electronic_permittivity_tensor": [[5.02, 0, -0.12], [0, 4.32, 0], [-0.12, 0, 4.66]], "born_charges_e": [{"site": "Mg", "mean": 2.31, "tensor": [[2.14, -0.19, 0.12], [-0.08, 2.7, 0.36], [0.27, -0.1, 2.08]]}, {"site": "Ti", "mean": 5.32, "tensor": [[5.9, 0.68, -0.26], [-0.26, 4.63, -0.67], [-0.29, 0.88, 5.43]]}, {"site": "O1", "mean": -2.41, "tensor": [[-3.15, 0, 0.37], [0, -2.29, 0], [0.39, 0, -1.78]]}, {"site": "O2", "mean": -2.65, "tensor": [[-2.28, -0.21, 0.69], [-0.09, -1.65, 0.23], [0.6, 0.08, -4.03]]}, {"site": "O3", "mean": -2.61, "tensor": [[-3.11, 1.69, -0.68], [1.66, -3.18, 0.32], [-0.64, 0.21, -1.54]]}]}, "measured": ["Measured on MgTi2O5 (Cmcm): refractive index 2.11 (at 589 nm, least principal value).", "Measured on MgTi2O5 (Cmcm): refractive index 2.23 (at 589 nm, greatest principal value)."], "structure": {"cell": {"a": 10.004, "b": 5.124, "c": 7, "beta": 110.33}, "sites": [["Mg", "4a", 0, 0, 0], ["Ti", "8f", 0.1343, 0.4843, 0.2216], ["O", "4e", 0, 0.2171, 0.25], ["O", "8f", 0.0864, 0.3518, 0.9458], ["O", "8f", 0.1942, 0.173, 0.6638]], "relaxed_in": "r²SCAN", "starting_structure": "a calculated one from the Open Quantum Materials Database"}, "ground_state": {"method": "r²SCAN", "program": "dft", "energy_above_hull_meV_per_atom": 23, "magnetic_order": "none"}, "notes_on_the_results": {"notes": ["The remaining notes are on the crystal's structure and ground state.", "The crystal lies 23 meV per atom above another structure of this formula, one from the Materials Project in space group Cmcm."]}, "run_times": {"this_property": ["HSE06 single point (16 atoms, 15 k-points): 7 s on 16 vCPUs (AMD EPYC).", "HSE06 DFPT permittivity and Born charges with their ground state (16 atoms, 15 k-points, further k-points of its own for the field's response): 40 s on 16 vCPUs (AMD EPYC).", "Together these used 13 vCPU-minutes."]}}